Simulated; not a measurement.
{"step": "Co(Me-amd)* → Co* + Me-amd*", "abbreviations": {"Me-amd": "N,N'-dimethylacetamidinate, C4H9N2"}, "face": "CoSi₂(111)", "about": "Part of a network of reactions for the thermal atomic layer deposition of CoSi2 on itself. The slab was cut from the crystal at rev-vdW-DF2's lattice (a = 5.349 Å), and is 10.7 Å thick, with its lowest 50% of atoms held and Si outermost. In rev-vdW-DF2 it had the lowest surface energy of 18 endings of 9 low-index faces that aren't polar, each in its smallest cell, at chemical potentials midway between those of the film's equilibria with its two neighbouring solids. In rev-vdW-DF2's tests of this slab with Cl, CO and an adatom, a finer k-mesh than the energies' moved an energy of adsorption by up to 0.02 eV (1.6%), a wider cell (where the site was the same) by 0.01 eV (1.2%), and more held layers by 0.09 eV (7.5%), where the percentages are of those energies' mean size.", "method": "Plane-wave PAW DFT in our DFT code. rev-vdW-DF2 made the structures and vibrations, from starts that learned potentials proposed, and r²SCAN+rVV10, optB88-vdW and RPBE are single points on those structures. optB88-vdW is close kin to rev-vdW-DF2, so their agreement shows little, and RPBE has no dispersion, so it binds large fragments too weakly. A star marks what is adsorbed. Each fragment is alone in its cell on a clean face, where a film that grows is crowded and rough. Energies are electronic, with no zero-point energy unless they say so. The slab is Co36Si72, with its lowest 54 atoms held, in a cell of 1.12 nm² by 30 Å, with a dipole correction. Its k-mesh is 2×2 shifted for structures and 3×3 shifted for energies, which are extrapolated from a Gaussian smearing of 0.2 eV. Each energy had a search for lower electronic states. rev-vdW-DF2's also tested for a magnet, and the other methods have spin only where it found one. Wavenumbers are with the slab held still, so by the reduced mass the stretch of a bond to one of its atoms is too low, by up to about half where that atom is much the lighter. Reactants and products are each at their lowest found, and apart, from runs that aren't among those timed here. Atoms count as bonded within 1.22 times the sum of their covalent radii plus 0.1 Å, and hollows of different stacking aren't told apart.", "search": "The learned potential PET-MAD began 32 scans, and refined the lowest, which it also tried at 24 other places. Another learned potential climbed from 32 copies of the lowest tops. DFT tried 2 of the lowest paths, and a lower one may exist. Moves between sites and conformers are taken to be faster than the step. One calculator jumped between all these structures, which is the likely cause of any warning on its trajectory's energy.", "known_errors": ["Against 15 barriers of small molecules on Ru, Rh, Ir and NiAl, derived from measurements (three are those of functionals that match molecular beams, one of them RPBE), the mean absolute error was 0.41 eV (46% of the mean size) in rev-vdW-DF2, 0.50 (55%) in r²SCAN+rVV10, 0.35 (39%) in optB88-vdW and 0.16 (18%) in RPBE. On average rev-vdW-DF2 put the 7 from the gas 0.56 eV (77%) too low, the 5 splittings on the surface 0.29 eV (31%) too low and the 3 recombinations 0.28 eV (22%) too high. In rev-vdW-DF2, 29 differences between them of over 0.2 eV (0.87 on average) were 58% off, and 86% had the right sign. So rev-vdW-DF2 missed our pass mark (0.2 eV and 25%, with differences under 50% off and 85% right in sign). RPBE met it. Trends between faces are barely tested. No measured case had a halogen, a precursor or a large ligand, or was on Mo or a silicide.", "In all 26 whole reactions that were checked against tabulated enthalpies (of metal halides, carbonyls and RuO₄), all four methods put the way from the gaseous precursor to the film too far uphill, by a mean 1.6 to 1.9 eV a molecule (47% to 57% of the mean size). Their spread doesn't show this error, and how it's shared among the steps is unknown.", "A random 162 steps were searched again on PET-MAD alone, about three times as hard and from another seed. In rev-vdW-DF2 its top was over 0.1 eV lower (about 14% of a typical barrier) in 24, and that much higher in 11. Only 10 of the lower ones were converged saddles that lead to the products, and those were at most 0.5 eV lower.", "As a test of the program alone, VASP made r²SCAN+rVV10 single points on the same structures for 1099 steps of smaller fragments without spin. Its barriers differed from our DFT code's by a mean 0.004 eV (0.6% of their mean size), and by at most 0.03."], "outcome": "In DFT a rough band between a minimum of the reactants and one of the products showed no saddle above both, so the top is the highest minimum on it.", "top_above_the_reactants_eV": {"rev-vdW-DF2": 0.98, "r²SCAN+rVV10": 0.82, "optB88-vdW": 1.0, "RPBE": 1.21, "range": "0.39 eV, 39% of their mean size (0.18 eV without RPBE)"}, "reaction_energy_eV": {"rev-vdW-DF2": 0.31, "r²SCAN+rVV10": -0.07, "optB88-vdW": 0.38, "RPBE": 0.54, "range": "0.61 eV, 188% of their mean size (0.45 eV without RPBE)", "signs": "differ"}, "rates": {"about": "By transition-state theory, at kT/h over the highest in free energy of the top and the two sides, with no tunnelling, diffusion or count of equivalent paths. Where two fragments meet, a constant is per site, and is to be multiplied by both coverages. The adsorbate's atoms vibrate harmonically on a rigid slab, with imaginary modes and those under 50 cm⁻¹ raised to that, which understates the entropy of what is loosely bound.", "°C": [200, 300, 400], "forward": {"rev-vdW-DF2_zero_point_change_to_the_top_eV": -0.01, "rev-vdW-DF2_prefactor_over_the_top_at_300_°C_per_s": "4.7e+12", "log10_rate_constant_per_s": {"rev-vdW-DF2": [2.3, 4.2, 5.5], "r²SCAN+rVV10": [4.0, 5.5, 6.7], "optB88-vdW": [2.1, 4.0, 5.4], "RPBE": [-0.1, 2.2, 3.8], "range": [4.1, 3.3, 2.9], "range_without_RPBE": [1.9, 1.5, 1.3]}}, "backward": {"rev-vdW-DF2_zero_point_change_to_the_top_eV": -0.02, "rev-vdW-DF2_prefactor_over_the_top_at_300_°C_per_s": "1.1e+13", "log10_rate_constant_per_s": {"rev-vdW-DF2": [6.0, 7.3, 8.2], "r²SCAN+rVV10": [3.7, 5.4, 6.6], "optB88-vdW": [6.5, 7.7, 8.6], "RPBE": [6.1, 7.4, 8.3], "range": [2.8, 2.3, 2.0], "range_without_RPBE": [2.8, 2.3, 2.0]}}}, "in_rev-vdW-DF2": {"apart": {"Co(Me-amd)*": "Co to 3 Co and 4 Si; N to 1 Si", "Co*": "Co to 3 Co and 4 Si", "Me-amd*": "N to 1 Co; N to 1 Si"}, "along_the_path": {"before": {"eV_against_the_top_on_the_structures_mesh": 0.0, "parting_Co1–N12_Å": 2.27, "bonded": "Co to 3 Co and 4 Si; N to 1 Si (×2)"}, "top": {"eV_against_the_top_on_the_structures_mesh": 0.0, "parting_Co1–N12_Å": 2.27, "bonded": "Co to 3 Co and 4 Si; N to 1 Si (×2)"}, "after": {"eV_against_the_top_on_the_structures_mesh": -0.26, "parting_Co1–N12_Å": 3.35, "bonded": "Co to 3 Co and 4 Si; N to 1 Si (×2)"}}, "at_the_top": {"bonds_to_the_slab_Å": {"Co1–Si(s)": [2.23, 2.26, 2.3, 2.33], "Co1–Co(s)": [2.52, 2.55, 2.58], "N6–Si(s)": [1.91], "N12–Si(s)": [1.9]}, "own_bonds_Å": {"C2–N6": 1.48, "N6–C7": 1.34, "C7–C8": 1.51, "Co1–N12": 2.27, "C7–N12": 1.38, "N12–C13": 1.49}, "bader_charge_e": -0.99, "bader_charges_e": {"Co1": -0.18, "C2": 0.3, "N6": -1.32, "C7": 0.95, "C8": 0.02, "N12": -1.3, "C13": 0.3}, "work_function_eV": {"clean": 5.15, "with_it": 3.56}, "d_band_centre_of_the_bonded_atoms_when_clean_eV": -1.26, "moment_of_the_cell_μB": 0.5, "largest_move_of_a_slab_atom_Å": 0.24, "wavenumbers_cm-1": "34 67 107 116 156 174 202 215 218 222 244 249 269 322 363 451 506 556 621 810 934 997 1011 1075 1080 1091 1110 1141 1282 1352 1361 1408 1409 1418 1427 1437 1442 1465 1474 2927 2929 2944 2997 3001 3008 3015 3032 3067", "structure_Å": "Co1 0.00 0.00 0.66; C2 -3.83 -2.61 2.73; H3 -4.66 -3.05 2.16; H4 -3.13 -3.42 2.97; H5 -4.24 -2.17 3.66; N6 -3.21 -1.57 1.89; C7 -2.38 -0.70 2.48; C8 -2.01 -0.94 3.92; H9 -1.95 -2.02 4.13; H10 -2.75 -0.51 4.61; H11 -1.04 -0.50 4.14; N12 -1.86 0.44 1.89; C13 -1.53 1.55 2.83; H14 -1.36 2.45 2.23; H15 -0.61 1.36 3.40; H16 -2.37 1.73 3.52; Si(s) 0.12 0.13 -1.57; Co(s) -1.74 -1.02 -0.90; Co(s) 1.94 -0.99 -0.62; Co(s) -0.01 2.25 -0.60; Si(s) 1.94 1.20 0.20; Si(s) 0.06 -2.18 0.08; Si(s) -1.96 1.06 0.11; Si(s) -3.61 -1.95 0.05"}}, "notes": ["Another path has a saddle in rev-vdW-DF2, at +0.08 eV from this top."], "run_times": ["a search for a fragment's poses with the learned potential PET-MAD (124 atoms): 1,429 s on 16 vCPUs (AMD EPYC).", "a search for a step's saddles with the learned potential PET-MAD (124 atoms): 2,266 s on 16 vCPUs (AMD EPYC).", "rev-vdW-DF2 search for a saddle and its ends in our DFT code, with the learned potential PET-MAD choosing the steps, 2 runs (124 atoms): 380 to 3,275 s each on 16 vCPUs (AMD EPYC).", "rev-vdW-DF2 relaxation of a slab in our DFT code (108 atoms): 32 s on 16 vCPUs (AMD EPYC).", "rev-vdW-DF2 single point on a slab in our DFT code, with a search for lower electronic states, 2 runs (108 atoms): 27 to 418 s each on 16 vCPUs (AMD EPYC).", "r²SCAN+rVV10 single point on a slab in our DFT code, with a search for lower electronic states (108 atoms): 159 s on 16 vCPUs (AMD EPYC).", "optB88-vdW single point on a slab in our DFT code, with a search for lower electronic states (108 atoms): 43 s on 16 vCPUs (AMD EPYC).", "RPBE single point on a slab in our DFT code, with a search for lower electronic states (108 atoms): 38 s on 16 vCPUs (AMD EPYC).", "searches for saddles and their ends with a learned potential, and not DFT (124 atoms): 44 s on one shared H100.", "rev-vdW-DF2 single point on a slab in our DFT code, with a search for lower electronic states (124 atoms): 226 s on 32 vCPUs (AMD EPYC).", "r²SCAN+rVV10 single point on a slab in our DFT code, with a search for lower electronic states (124 atoms): 288 s on 32 vCPUs (AMD EPYC).", "optB88-vdW single point on a slab in our DFT code, with a search for lower electronic states (124 atoms): 254 s on 32 vCPUs (AMD EPYC).", "RPBE single point on a slab in our DFT code, with a search for lower electronic states (124 atoms): 294 s on 32 vCPUs (Intel Xeon).", "rev-vdW-DF2 force constants of an adsorbate by finite differences in our DFT code, 3 runs (124 atoms): 1,160 to 1,514 s each on 16 vCPUs (AMD EPYC, Intel Xeon)."]}